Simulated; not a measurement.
{"formula": "CdZn2Se3", "space_group": "Cc", "property": "surface energy and band edges", "of": {"face": "(3 3 -1)", "terminations": ["CdZn2Se3, with CdZn2Se3 at 2.05 Å beneath it as cut", "CdZn2Se3, with CdZn2Se3 at 2.05 Å beneath it as cut"]}, "method": {"name": "r²SCAN+rVV10 on a slab, with HSE06 for the band edges that are marked so", "program": "dft", "known_error": "In our tests on ten faces, ionisation energies were on average 0.4 eV off in HSE06 and 0.8 in r²SCAN, and up to 1.1 and 1.7 too low (MgO), and seven faces' affinities 0.3 and 0.4 eV off on average, and up to 0.9 and 1.2; the surface energy is untested."}, "notes": ["The cut breaks 5.6 Zn–Se (2.43 to 2.46 Å) and 2.8 Cd–Se (2.63 Å) bonds per nm², for the two new faces together.", "The slab's two sides end in the same planes, but their atoms may lie differently, so its energy and stress are their means, and any pair of numbers has one for each.", "The slab is bare and stoichiometric. A learned potential (PET-OMat) chose its cut and starting positions, from which r²SCAN+rVV10 relaxed it, with its middle held. A reconstruction may have been missed.", "The remaining notes are on the crystal's structure and ground state.", "The gap in r²SCAN+rVV10 is typically 20 to 30% too narrow, by our tests."], "values": {"mean_surface_energy_J_per_m2": 0.52, "ionisation_energy_eV": [5.92, 5.93], "electron_affinity_eV": [4.41, 4.42], "ionisation_energy_hse06_eV": [6.23, 6.24], "electron_affinity_hse06_eV": [4.16, 4.17], "mean_tensile_surface_stress_averaged_over_directions_N_per_m": 0.3, "outer_atoms_move_out_from_slab_middle_A": [{"Se": {"least": 0.13, "greatest": 0.23}, "Zn": -0.5, "Cd": -0.45}, {"Se": 0.18, "Zn": -0.5, "Cd": -0.46}]}, "structure": {"cell": {"a": 7.084, "b": 12.316, "c": 7.061, "beta": 109.12}, "sites": [["Cd", "4a", 0, 0.0866, 0], ["Zn", "4a", 0.0004, 0.4169, 0.0027], ["Zn", "4a", 0.0014, 0.2546, 0.5036], ["Se", "4a", 0.1069, 0.4185, 0.37], ["Se", "4a", 0.1348, 0.2615, 0.8719], ["Se", "4a", 0.1373, 0.0938, 0.3931]], "relaxed_in": "r²SCAN+rVV10", "starting_structure": "a calculated one from the Alexandria database", "slab": {"atoms": 96, "thickness_A": 16.4, "surface_cell": {"a": 7.1, "b": 20.01, "gamma": 90.2}}}, "ground_state": {"method": "r²SCAN+rVV10", "program": "dft", "energy_above_hull_meV_per_atom": 7, "magnetic_order": "none"}, "run_times": {"this_property": ["The learned potential PET-OMat, first guess at the structure, which DFT may not use (12 atoms): 7 s on 4 vCPUs (Intel Xeon).", "The learned potential PET-OMat, screening and relaxations of candidate slabs, 3 runs (at most 128 atoms): from 46 s (1 face) to 3.0 min (14 faces) on 16 vCPUs, summing to 5.3 min.", "r²SCAN+rVV10 relaxation in a fixed cell, 2 runs (cell with vacuum, 4 steps): 4 s (24 atoms, 9 k-points) and 5 s (60 atoms, 3 k-points) on one H100 GPU.", "r²SCAN+rVV10 relaxation in a fixed cell, 4 runs (cell with vacuum): from 40 s (36 atoms, 9 k-points, 5 steps) to 2.5 min (96 atoms, 4 k-points, 4 steps) on 16 vCPUs (AMD EPYC), summing to 6.1 min.", "r²SCAN+rVV10 single point, 5 runs: from 15 s (12 atoms, 36 k-points) to 44 s (24 atoms, 9 k-points, cell with vacuum) on 4 vCPUs, summing to 2.3 min.", "r²SCAN+rVV10 single point, 9 runs (cell with vacuum): from 20 s (36 atoms, 9 k-points) to 1.9 min (96 atoms, 4 k-points) on 16 vCPUs (AMD EPYC), summing to 8.1 min.", "r²SCAN+rVV10 single point with band energies, 3 runs (cell with vacuum): from 66 s (36 atoms, 9 k-points, bands at 20 k-points) to 4.9 min (96 atoms, 4 k-points, bands at 12 k-points) on 16 vCPUs (AMD EPYC), summing to 11 min.", "r²SCAN+rVV10 single point with band energies, 2 runs (12 atoms, bands at 1 k-point): 15 s (3×3×3 k-mesh) and 19 s (36 k-points) on 4 vCPUs (AMD EPYC).", "HSE06 single point with band energies (12 atoms, 36 k-points, bands at 1 k-point): 34 s on 16 vCPUs (AMD EPYC).", "HSE06 single point, 3 runs (cell with vacuum): from 5.6 min (24 atoms, 4 k-points) to 56 min (60 atoms, 2 k-points) on 16 vCPUs (AMD EPYC), summing to 1.9 h.", "Together these used 39 vCPU-hours and 9 s of an H100.", "These runs were for 3 cuts of its faces together."]}}